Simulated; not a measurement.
{"formula": "CsRb3K2As2", "space_group": "P3m1", "property": "spin–orbit splittings at the band edges", "method": {"name": "r²SCAN with spin–orbit coupling", "program": "dft", "known_error": "In our tests on 11 semiconductors with no atom heavier than tellurium, r²SCAN's split-off energies were typically 5% under the measured ones (in Carrier and Wei, arXiv:cond-mat/0403409), while its gaps are usually too narrow, and its spin splittings have had only one test against measurement (Sakano et al., arXiv:1205.3005)."}, "notes": ["The bands, and so the gap, were made self-consistent with spin–orbit coupling, with no atom moved."], "caution": "The crystal's structure or ground state is in some doubt; see the notes after the results.", "structure": {"cell": {"a": 5.848, "c": 10.928}, "sites": [["Cs", "1a", 0, 0, 0], ["Rb", "1a", 0, 0, 0.3337], ["Rb", "1b", "1/3", "2/3", 0.4968], ["Rb", "1b", "1/3", "2/3", 0.8297], ["K", "1c", "2/3", "1/3", 0.1698], ["K", "1c", "2/3", "1/3", 0.6574], ["As", "1a", 0, 0, 0.6605], ["As", "1b", "1/3", "2/3", 0.1692]], "relaxed_in": "r²SCAN+rVV10", "starting_structure": "a calculated one from the Open Quantum Materials Database"}, "values": {"r²SCAN_gap_without_the_coupling_eV": 0.36, "r²SCAN_gap_with_the_coupling_eV": 0.35, "valence_top_at": "M", "conduction_bottom_at": "Γ", "valence_spin_splitting_meV": 0, "valence_spin_splitting_coefficient_α_eV_Å": 0.06, "conduction_spin_splitting_meV": 0, "conduction_spin_splitting_coefficient_α_eV_Å": "under 0.05"}, "ground_state": {"method": "r²SCAN+rVV10", "program": "dft", "energy_above_hull_meV_per_atom": 3, "magnetic_order": "none"}, "notes_on_the_results": {"notes": ["Without the coupling, the valence edge at M has three levels within 228 meV. With it, the second pair of levels there lies 144 meV lower than the first, and the third 281 meV lower. The closest fit to one threefold level has a split-off energy of 150 meV. That doesn't count as a value, since without the coupling another level lies only 154 meV beyond them, and may be among those pairs.", "Without the coupling, the conduction edge isn't a threefold level that lies clear of the other bands, so it gets no split-off energy.", "Spins at the valence edge: the band's two branches lie within 1 meV of each other. Near M they part by 2αk, with a linear coefficient α of 0.06 eV Å along [0 1 0] and next to nothing across it. The spins keep mostly to one axis, roughly along [3 1 −2]. Their component along it makes up 99% of their squared length, with each direction of k weighted by its splitting squared. The points that are equivalent to it, or nearly, have other axes, and over them all the share is 69%. Rashba's pattern makes up 40% of the spins' squared length, with the same weights.", "Spins at the conduction edge: the band's two branches lie within 1 meV of each other. Near Γ they have no splitting that is linear in k, or one with a coefficient under 0.05 eV Å. The fit gives about 0.044, which is too small to be resolved here.", "The remaining notes are on the crystal's structure and ground state.", "In r²SCAN+rVV10, a gap as narrow as this crystal's is often half the real one, or less."]}, "run_times": {"this_property": ["r²SCAN single point, 2 runs (8 atoms): 12 s (36 k-points) and 25 s (196 k-points) on 4 vCPUs (Intel Xeon).", "r²SCAN single point with band energies, 2 runs (8 atoms, 81 k-points): 33 s (bands at 26 k-points) and 50 s (bands at 77 k-points) on 4 vCPUs (Intel Xeon).", "r²SCAN+SOC single point with band energies (8 atoms, 75 k-points, with a search for the band edges over many further k-points): 48 s on 16 vCPUs (Intel Xeon).", "Together these used 21 vCPU-minutes."]}}